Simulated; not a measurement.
{"formula": "LiTlUBr6", "space_group": "P-31c", "property": "Bader charges", "method": {"name": "r²SCAN+U (U = 1 eV on uranium), with Bader's analysis of the density", "program": "our DFT code", "known_error": "In our tests on over 100 crystals, our DFT code's and VASP's mean charges of an element differed by 0.01 e in the median, and by about 0.3 e at most, in perchlorates, where our DFT code's match a calculation with all the electrons."}, "notes": ["A Bader charge is not an oxidation state: in a salt it's usually smaller, and in an alloy it also counts how the atoms share the space.", "Our own script averages the atoms' charges, and gives any maximum of the density on a bond between two like atoms of a non-metal or metalloid to those atoms.", "The values leave out spin–orbit coupling.", "The remaining notes are on the crystal's structure and ground state.", "The ground state's moments on uranium are the spins alone, without the orbital moments that spin–orbit coupling brings. The real moments on uranium, and their order, may be quite different, or they may vanish.", "In our tests on UO₂, CeO₂ and CeF₃, the gap in r²SCAN+U was about 1 to 3 eV too narrow (against the measured gaps in Chen and Kaltsoyannis, J. Phys. Chem. C 126, 11426, 2022; Lukens et al., Chemical Science, 2023; and Itoh et al., Journal of Luminescence, 2009).", "With spin–orbit coupling a gap in r²SCAN+U is usually too narrow, so it needn't be nearer the real one than the gap without.", "r²SCAN+U can choose the wrong magnetic order, or give one to a crystal that really has none."], "caution": "The crystal's structure or ground state is in some doubt; see the notes after the results.", "values": {"mean_charges_e": {"Li": 0.92, "Tl": 0.75, "U": 2.27, "Br": -0.66}, "mean_basin_volumes_Å3": {"Li": 4.1, "Tl": 34.4, "U": 20.3, "Br": 41.9}}, "structure": {"cell": {"a": 7.151, "c": 14.525}, "sites": [["Li", "2c", "1/3", "2/3", 0.25], ["Tl", "2b", 0, 0, 0], ["U", "2d", "2/3", "1/3", 0.25], ["Br", "12i", -0.002, 0.3668, 0.6388]], "relaxed_in": "r²SCAN+U (U = 1 eV on uranium)", "starting_structure": "a calculated one from the Alexandria database"}, "ground_state": {"method": "r²SCAN+U", "program": "our DFT code", "energy_above_hull_meV_per_atom": 16, "magnetic_order": "ferromagnetic", "kind_of_order_is_decided_in_this_method": false}, "notes_on_the_results": {"notes": ["The basins leave out 4% of the cell, where the density is under 0.001 electrons per bohr³.", "The remaining notes are on the crystal's structure and ground state.", "The magnetic order is undecided, since the lowest states are too close to rank with confidence. The spins lie 7.2 Å or more apart and hardly couple, so they would be paramagnetic at all but the lowest temperatures.", "The gap depends on the order: in r²SCAN+U and on the same k-points, another state, with opposed spins and no net moment, has a gap that is 0.10 eV wider."]}, "run_times": {"this_property": ["Our DFT code, r²SCAN+U single point with Bader charges (18 atoms, 75 k-points, spin-polarised): 40 s on 16 vCPUs (Intel Xeon)."]}}